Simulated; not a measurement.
{"film": "amorphous In–Ga–Zn oxide (In:Ga:Zn = 3:2:1)", "defect": "one H in an oxygen vacancy", "series": "Single H atoms in oxygen vacancies in amorphous In–Ga–Zn oxide (In:Ga:Zn = 3:2:1), from site to site", "method": "Plane-wave PAW DFT in our DFT code, at the one k-point (¼, ¼, ¼) and at the film's own fixed lattice. r²SCAN found the structures, with the middle of a smooth cutoff at 330 eV in the searches and then at 540 eV. HSE06, DD-PBE0 and HISS are single points at those structures, at 510 eV. DD-PBE0 has 1/ε∞ = 0.267 of exact exchange, by the film's calculated ε∞, and HISS is a double range-separated hybrid. An even number of electrons was relaxed without spin, and then tested for a lower magnetic state in r²SCAN, but in the hybrids only at saddles with a narrow gap. \"HSE06, relaxed\" is no single point, but has each structure converged again in HSE06. At each charge DFT relaxed starting structures about the site, and for a full shell that stayed there a learned potential proposed more. The lowest form at the site was taken, which needn't be the lowest in the cell. Where hops were searched, it then settled, step by step, into any lower minimum that it reaches with its electrons kept, either over less than 0.2 eV or, if that minimum is no hop away, by a way no higher than its lowest hop. Values are for the settled form unless they say otherwise. Only forms with the H on metal were searched, and a hydroxyl beside trapped electrons may lie lower. Further electrons count as the defect's if a metal within 4.2 Å of the H has a good share of them, so their trap may be a new bond beside it. Some starts at −1 moved metals or an O by 1 to 3 Å to make room for one, and how fast such a form arises is unknown. The learned potential followed up only the first round of those starts, and only where that gave a new or lower form. A formation energy has the Fermi level at the conduction edge, counts O from ½O₂ and H from ½H₂ at rest, and has Kumagai and Oba's correction for a charge's images. A level (q/q′) is the Fermi level at which those charges tie. Levels are counted from the same method's conduction edge in the perfect cell, with its atoms at rest, so a negative one is in the gap and a positive one in the band. That edge is at Γ, from a 2×2×2 mesh. Electrons that spread over more than a quarter of the atoms are the band's, and give no value. Atoms' shares and charges, lengths and harmonic wavenumbers are r²SCAN's. A free energy adds the ideal gas and three modes for each atom that comes or goes, and no other change in the film's vibrations or edges. To see whether the glass itself had relaxed, each full shell's form was undone, with any missing O put back in the best of up to 25 holes. A form one hop away wasn't, and may include such a gain. It's the end of one of the lowest few hops, and others may end lower. In, Ga and Zn count as bonded to O within 2.65, 2.35 and 2.5 Å, and to H within 2.45, 2.2 and 2.25. A bond to O is broken or made if it passes that by 0.15 Å on both sides. Coordinates are in Å from the O, the vacant site, the H or the middle of two H.", "film's_making": "The film is modelled by 8 cubic, periodic and stoichiometric cells of 174 atoms, with no surface and no hydrogen of their own. A learned potential cooled each from a melt, at 10 K/ps from 1,900 to 700 K, at no pressure. r²SCAN relaxed the cells to zero pressure, though a cube keeps a shear stress of about 1 GPa, and aged them: it put a vacancy (neutral, and +2) or a proton at each O, or a hydride beside each metal atom, relaxed, undid that and relaxed again, and kept any form that was over 0.04 eV lower with no O–O or metal–metal bond. A wider search can still find lower ones. A sputtered or ALD film isn't made so, and its structure may differ.", "known_errors": "At 34 sites r²SCAN's search was repeated with twice the effort and another seed. Of their 60 forms, 49 kept their energy within 0.05 eV. Seven came out lower, by up to 0.4 eV (about 30% of r²SCAN's gap), and four higher, by up to 0.75. Forms in five compositions were relaxed again in cells eight times as large, in r²SCAN at the lower cutoff and with no new search. Some bare vacancies then gave their electrons to the band, and fell by 0.4 to 1.5 eV (30% of r²SCAN's gap or more), so the small cell can hold forms that a film wouldn't. They were all three neutral ones whose filled level lay within 0.3 eV of the conduction edge, three of 13 from there to 0.7, and seven of nine at +1 within 0.6, but none of 13 deeper forms. With electrons kept at the defect, 39 levels moved by 0.05 eV (root mean square; 4% of that gap), and 81 formation energies by 0.06, but 20 others, in which more than five atoms move over 0.5 Å, by 0.18 (15%). At the same structures, 16 r²SCAN levels differed in VASP by 0.04 eV, and 40 formation energies by 0.07 (root mean squares; 3 and 5% of the gap). From each method's conduction edge, 29 levels lay on average 0.57 eV higher in r²SCAN than in the RPA with G₀W₀'s edge, and 0.40 higher in HSE06 (19 and 14% of G₀W₀'s gap). DD-PBE0's and HISS's differed from the RPA's by 2 and 5% of it (root mean squares), though their gaps are 17% wider. Those tests were made before starts that rearrange the film were added at −1. With about twice the starts, that form's energy then stayed within 0.05 eV at 11 of 16 sites, fell at two, by up to 0.7 eV (about half of r²SCAN's gap), and rose at three, by up to 0.5. In cells eight times as large, 20 forms with two electrons trapped beside one H were relaxed again too. Five of the nine whose filled level lay over r²SCAN's conduction edge or within 0.3 eV of it gave them to the band, but none of 11 deeper ones. With their electrons kept, their levels moved by 0.05 eV (root mean square; 3% of r²SCAN's gap). ", "lab_check": "We found no measured thermodynamic level or formation energy of this defect in an amorphous film, so those and their trends with composition are unchecked. In crystalline ZnO, r²SCAN makes H on an O site a shallow donor, as is observed. Five of hydrogen's harmonic wavenumbers in crystalline ZnO and In₂O₃ were 5.3% from measured ones in r²SCAN (root mean square, with the stretches' anharmonicity taken out), which just misses our bar of 5%. This defect's two were 8% low and 5% high. HSE06's gap of amorphous InGaZnO₄ is 21% under measured ones, and DD-PBE0's and HISS's are 8 to 9% over.", "cell": {"atoms": "In36 Ga24 Zn12 O102", "side_Å": 13.07, "film's_density_g/cm³": 6.15}, "site": "cell 1, site 157 (In2GaZn), an O that was chosen at random, apart from its cell's others", "that_O_in_the_perfect_film": {"its_metals_(and_how_many_O_each_has)": "Ga at 1.88 Å (4 O), Zn at 1.98 Å (4 O), In at 2.36 Å (5 O), In at 2.58 Å (5 O)", "Bader_charge_e": -1.29, "electron's_potential_energy_over_the_mean_at_O_eV": -0.31, "atoms_within_3.5_Å_xyz": "O 0.00 0.00 0.00; Ga -1.65 0.82 0.38; Zn 0.67 0.31 -1.84; In -0.10 -2.24 0.74; In 1.91 1.43 0.99; O 2.28 1.43 -1.04; O -1.98 0.74 2.19; O -1.92 2.31 -0.69; O -1.58 -0.64 -2.61; O 1.79 -2.02 1.56; O -2.10 -2.33 0.36; O 1.13 1.05 2.78; O -0.60 -1.72 2.73; O -3.33 0.08 -0.11; O 1.25 -1.27 -2.88; O -0.01 1.64 -3.09"}, "cell's_gap_eV": {"r²SCAN": 1.32, "HSE06": 2.41, "DD-PBE0": 3.26, "HISS": 3.31, "HSE06, relaxed": 2.5}, "calculated_static_permittivity_in_the_correction": 14.0, "charges": [{"charge": "+1", "starting_structures": "23", "hydrogen_is": "H on metal", "hydrogen": [{"nearest_O_Å": 2.812, "its_metals": "Ga at 1.60 Å (3 O)", "Bader_charge_e": -0.45}], "from_the_chosen_site_Å": 0.4, "film's_change": {"furthest_move": "Zn by 0.53 Å", "move_over_0.5_Å": "1 Zn and 1 In", "bonds_made": "1 Zn–O"}, "atoms_within_3.5_Å_xyz": "H 0.00 0.00 0.00; Ga -1.38 0.65 0.47; Zn 1.33 0.26 -2.07; O -1.71 2.16 -0.55; O -1.68 0.53 2.30; O -1.27 -0.85 -2.47; In 0.21 -2.83 0.85; O 2.60 1.21 -0.85; O -3.04 -0.13 0.03; O -1.77 -2.57 0.48; O 1.54 0.85 2.73; In 2.63 1.54 1.18; O 0.27 1.51 -3.01; O -0.28 -2.00 2.79; In -2.65 -1.80 -1.26; Zn -0.47 2.89 -1.82; O 2.06 -2.29 1.57", "H's_wavenumbers_cm⁻¹": [1668, 653, 595], "formation_energy_eV": {"r²SCAN": 3.36, "HSE06": 3.31, "DD-PBE0": 3.68, "HISS": 3.81, "HSE06, relaxed": 3.38}, "of_which_the_images'_correction_in_r²SCAN_eV": 0.09, "a_lower_form_one_hop_away": {"hop": "from H on metal to a hydroxyl", "barrier_in_r²SCAN_eV": 1.3, "formation_energy_eV": {"r²SCAN": 3.19, "HSE06": 3.12, "DD-PBE0": 3.52, "HISS": 3.87, "HSE06, relaxed": 3.19}}, "to_add_for_a_free_energy_eV": {"for its O, against 0.2 bar of O₂": {"100 °C": -0.38}, "for its H, against 0.05 bar of H₂": {"100 °C": 0.29}, "note": "Those two gases can't be in equilibrium together. In H₂, water sets a far lower potential for O, which wasn't calculated."}}, {"charge": "0", "starting_structures": "9, of which 5 gave electrons to the conduction band", "hydrogen_is": "H on metal", "hydrogen": [{"nearest_O_Å": 2.718, "its_metals": "Zn at 1.74 Å (4 O), In at 1.94 Å (4 O)", "Bader_charge_e": -0.44}], "trapped_electrons": {"of_the_highest_filled_level": "Ga with 3 O has 31% (and gains 0.51 e), Zn with 4 O has 4% (and gains 0.13 e)", "closest_of_those_metals": "Ga–Zn at 3.23 Å, against 3.25 in the perfect film"}, "from_the_chosen_site_Å": 1.0, "film's_change": {"furthest_move": "In by 0.48 Å"}, "trapped_electrons'_Kohn–Sham_level_eV": {"r²SCAN": 0.22, "HSE06": -0.19, "DD-PBE0": -0.95, "HISS": -0.66, "HSE06, relaxed": -0.39}, "formation_energy_eV": {"r²SCAN": 4.77, "HSE06": 4.63, "DD-PBE0": 4.66, "HISS": 4.93, "HSE06, relaxed": 4.64}}, {"charge": "−1", "starting_structures": "74, of which 40 gave electrons to the conduction band, 5 trapped their charge elsewhere in the film and 4 went to another place or bonding", "hydrogen_is": "H on metal", "hydrogen": [{"nearest_O_Å": 2.651, "its_metals": "In at 1.79 Å (4 O)", "Bader_charge_e": -0.42}], "trapped_electrons": {"of_the_highest_filled_level": "In with 3 O has 17% (and gains 0.68 e), Ga with 3 O has 14% (and gains 0.53 e)", "closest_of_those_metals": "In–Ga at 2.62 Å, against 3.66 in the perfect film"}, "from_the_chosen_site_Å": 1.29, "film's_change": {"furthest_move": "In by 1.13 Å", "move_over_0.5_Å": "1 In, 1 Ga, 2 O and 1 Zn", "bonds_broken": "1 In–O and 1 Ga–O", "bonds_made": "1 In–O, 2 Ga–O and 1 Zn–O"}, "atoms_within_3.5_Å_xyz": "H 0.00 0.00 0.00; In -0.51 -1.27 1.16; Zn 0.73 1.49 -1.66; O 0.82 -0.24 -2.51; O 1.37 -1.12 2.23; O -1.17 -2.13 -1.52; O -2.63 -1.19 0.94; O -2.08 0.44 -2.21; Ga -0.89 -0.87 -2.81; In 0.41 2.87 1.28; O 1.85 2.56 -0.40; Ga -2.11 2.30 0.83; O -1.02 -0.57 3.15; In -3.34 -0.44 -0.86", "H's_wavenumbers_cm⁻¹": [1451, 648, 521], "trapped_electrons'_Kohn–Sham_level_eV": {"r²SCAN": -0.85, "HSE06": -1.53, "DD-PBE0": -2.34, "HISS": -2.16, "HSE06, relaxed": -1.59}, "formation_energy_eV": {"r²SCAN": 4.9, "HSE06": 4.48, "DD-PBE0": 4.13, "HISS": 4.43, "HSE06, relaxed": 4.44}, "of_which_the_images'_correction_in_r²SCAN_eV": 0.11, "to_add_for_a_free_energy_eV": {"for its O, against 0.2 bar of O₂": {"100 °C": -0.38}, "for its H, against 0.05 bar of H₂": {"100 °C": 0.27}, "note": "Those two gases can't be in equilibrium together. In H₂, water sets a far lower potential for O, which wasn't calculated."}}], "level_(+1/−1)_from_the_conduction_edge_eV": {"r²SCAN": 0.77, "HSE06": 0.58, "DD-PBE0": 0.23, "HISS": 0.31, "HSE06, relaxed": 0.53}, "that_level_with_the_lower_forms_one_hop_away_eV": {"r²SCAN": 0.86, "HSE06": 0.68, "DD-PBE0": 0.3, "HISS": 0.28, "HSE06, relaxed": 0.63}, "stable_charge_at_the_conduction_edge,_before_any_hop": {"r²SCAN": "+1", "HSE06": "+1", "DD-PBE0": "+1", "HISS": "+1", "HSE06, relaxed": "+1"}, "those_methods_agree_on_it": true, "formation_energy_of_this_site's_vacancy_with_no_H,_before_any_settling_elsewhere,_by_charge_eV": {"+2": {"r²SCAN": 3.95, "HSE06": 4.05, "DD-PBE0": 4.8, "HISS": 5.05, "HSE06, relaxed": 4.15}, "0": {"r²SCAN": 4.28, "HSE06": 4.05, "DD-PBE0": 4.09, "HISS": 4.47, "HSE06, relaxed": 4.07}}, "energy_of_filling_it_from_H₂,_for_each_H,_with_electrons_at_the_conduction_edge_eV": {"from charge 0 to +1": {"r²SCAN": -0.92, "HSE06": -0.75, "DD-PBE0": -0.42, "HISS": -0.67, "HSE06, relaxed": -0.69}, "from charge +2 to +1": {"r²SCAN": -0.59, "HSE06": -0.74, "DD-PBE0": -1.12, "HISS": -1.24, "HSE06, relaxed": -0.77}}, "repeats": [{"method": "Exact exchange with RPA correlation in our DFT code, on r²SCAN's orbitals, with a screening cutoff of 200 eV and at the same k-point and structures. The program warns of so coarse a mesh, but in one InGaZnO₄ cell a 2×2×2 one moved a level and two barriers by under 0.01 eV (about 1% of a barrier). The gap and the edge are G₀W₀'s, on r²SCAN, with a 2×2×2 mesh and a screening cutoff of 100 eV, and the images' correction is r²SCAN's.", "cell's_gap_eV": 2.87, "level_(+1/−1)_from_the_conduction_edge_eV": 0.22}], "notes": ["At charge 0, in r²SCAN, HSE06 and relaxed HSE06, the highest filled level lies over the conduction edge or within 0.6 eV of it, so in a larger cell the band may take its electrons.", "At charge −1, a start whose charge was trapped further off, and so doesn't count as this defect's, lay 1.1 eV lower in the search.", "At charge −1, the film doesn't go back once the defect is undone, but in r²SCAN stays 0.87 eV over where it began."], "note_on_the_runs": "A run of rough relaxations has up to four, with the time of all and the steps of the longest.", "run_times": ["rough r²SCAN relaxations of a search, in our DFT code, 12 runs (174 atoms): 72 to 521 s each on 8 vCPUs (AMD EPYC).", "relaxations with a learned potential, and not DFT, 2 runs (174 atoms): 4 to 6 s each on one shared H100.", "rough r²SCAN relaxations of a search, in our DFT code, 39 runs (174 atoms): 101 to 1,661 s each on 4 vCPUs (AMD EPYC, Intel Xeon).", "r²SCAN relaxation and single point, in our DFT code, 4 runs (174 atoms): 243 to 549 s each on 8 vCPUs (AMD EPYC, Intel Xeon).", "single points in HSE06, DD-PBE0, HISS, with the search for lower states, in our DFT code, 2 runs (174 atoms): 38 s each on one H200.", "HSE06 relaxation and single point, in our DFT code, 2 runs (174 atoms): 20 to 21 s each on one H200.", "r²SCAN force constants by finite differences, in our DFT code, 3 runs (174 atoms): 172 to 288 s each on 8 vCPUs (AMD EPYC).", "single points in HSE06, DD-PBE0, HISS, with the search for lower states, in our DFT code, 2 runs (174 atoms): 52 to 117 s each on one H100.", "HSE06 relaxation and single point, in our DFT code, 2 runs (174 atoms): 30 to 47 s each on one H100.", "the molecule O₂ in each method, in our DFT code (2 atoms): 291 s on 8 vCPUs (AMD EPYC).", "the molecule H₂ in each method, in our DFT code (2 atoms): 179 s on 8 vCPUs (AMD EPYC).", "single point with r²SCAN, then GW, in our DFT code (174 atoms): 38 s on one H200.", "single point with r²SCAN, then the RPA, in our DFT code (174 atoms): 95 s on one H200.", "single point with r²SCAN, then the RPA, in our DFT code (174 atoms): 101 s on one H100.", "rough r²SCAN relaxations of a search, in our DFT code (174 atoms): 8 s on one H200.", "r²SCAN relaxation and single point, in our DFT code (174 atoms): 12 s on one H200.", "single points in r²SCAN, HSE06, DD-PBE0, HISS, with the search for lower states, in our DFT code (174 atoms): 121 s on one H200.", "single points in HSE06, with the search for lower states, in our DFT code (174 atoms): 51 s on one H200."]}